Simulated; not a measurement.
{"formula": "Sr2Mn2P2N", "space_group": "C2/m", "property": "plasma frequency and Fermi velocity", "method": {"name": "r²SCAN", "program": "The DFT code and BoltzTraP2 26.3.1", "known_error": "In our tests on 28 metals, its plasma frequencies missed the measured ones by 13% in the median and were mostly too high, most of all in the magnets Fe and FeSn, at 1.7 and 2.6 times the measured."}, "notes": ["BoltzTraP2 interpolated the bands from 614 irreducible k-points. The sums over the Fermi surface are at 300 K, without spin–orbit coupling. The plasma frequency is Drude's, unscreened. All electrons are taken to have one mean free path λ, which isn't calculated. Correlations that make electrons heavier are left out.", "These are the figures of the magnetic order that is given, and can change much with that order.", "The remaining notes are on the crystal's structure and ground state.", "r²SCAN can give a metal moments that are too large, or that the real one lacks, and can choose the wrong order."], "caution": "Some of these results are doubtful; see the notes after them.", "structure": {"cell": {"a": 11.434, "b": 3.862, "c": 7.154, "beta": 122.39}, "sites": [["Sr", "4i", 0.4446, 0, 0.6989], ["Mn", "4i", 0.1843, 0, 0.0707], ["P", "4i", 0.1864, 0, 0.7317], ["N", "2a", 0, 0, 0]], "relaxed_in": "r²SCAN", "starting_structure": "a calculated one from the Alexandria database"}, "values": {"plasma_frequency_eV": 2.11, "rms_fermi_velocity_1e5_m_per_s": 3.95, "resistivity_times_mean_free_path_1e-16_ohm_m2": 43.9, "lowest_plasma_frequency_eV": 0.31, "highest_plasma_frequency_eV": 3.6, "resistivity_times_mean_free_path_along_best_axis_1e-16_ohm_m2": 15.1, "resistivity_times_mean_free_path_along_worst_axis_1e-16_ohm_m2": null}, "ground_state": {"method": "r²SCAN", "program": "dft", "energy_above_hull_meV_per_atom": 0, "magnetic_order": "antiferromagnetic"}, "notes_on_the_results": {"notes": ["The plasma frequency is 3.60 eV along b, 0.53 at 11° from the normal to the ab plane and 0.31 at 11° from a, with a root mean square of 2.11. On their own k-mesh, these sums have 0.21 states per eV and atom at the Fermi level.", "The resistivity times λ is 15.1 × 10⁻¹⁶ Ω m² along b, 674 at 10° from the normal to the ab plane and 2000 at 10° from a, with a harmonic mean of 43.9. A product of over 999 isn't given as a value, since it is only rough, and the k-mesh's noise can make it far too low.", "Its free electrons move almost only along one direction. Such a metal often opens a gap by a Peierls distortion, which needs a larger cell or less symmetry than the relaxation allows."]}, "run_times": {"this_property": ["r²SCAN single point with band energies, 5 runs (14 atoms, 400 k-points, spin-polarised): from 32 s (bands at 82 k-points) to 64 s (bands at 320 k-points) on 16 vCPUs (AMD EPYC), summing to 4.3 min.", "BoltzTraP2, band interpolation and Boltzmann transport, 3 runs (14 atoms, 8 bands): from 3 s (82 irreducible k-points) to 5 s (614 irreducible k-points) on 4 vCPUs (Intel Xeon), summing to 11 s.", "Together these used 69 vCPU-minutes."]}}